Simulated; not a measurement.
{"formula": "BaCo2P2", "space_group": "P3_221", "property": "spin–orbit splittings at the band edges", "method": {"name": "r²SCAN with spin–orbit coupling", "program": "dft", "known_error": "In our tests on 11 semiconductors with no atom heavier than tellurium, r²SCAN's split-off energies were typically 5% under the measured ones (in Carrier and Wei, arXiv:cond-mat/0403409), while its gaps are usually too narrow, and its spin splittings have had only one test against measurement (Sakano et al., arXiv:1205.3005)."}, "notes": ["The bands, and so the gap, were made self-consistent with spin–orbit coupling, with no atom moved.", "Coordinates of k are in the reciprocal axes of the conventional cell.", "The remaining notes are on the crystal's structure and ground state.", "r²SCAN puts the magnetic metals Cr, Fe and Co too low in energy beside many of their compounds, so one that has been made can seem unstable, most of all where that element is among its competing phases."], "caution": "The crystal's structure or ground state is in some doubt; see the notes after the results.", "values": {"r²SCAN_gap_without_the_coupling_eV": 0.2, "r²SCAN_gap_with_the_coupling_eV": 0.18, "valence_top_at": "near k = (0.19, 0, 0.1)", "conduction_bottom_at": "near k = (0, 0.25, 0.21)", "valence_spin_splitting_meV": 23, "conduction_spin_splitting_meV": 23}, "structure": {"cell": {"a": 6.596, "c": 6.944}, "sites": [["Ba", "3a", 0.4055, 0, "2/3"], ["Co", "3a", 0.8822, 0, "2/3"], ["Co", "3b", 0.4871, 0, "1/6"], ["P", "6c", 0.1317, 0.7943, 0.0429]], "relaxed_in": "r²SCAN", "starting_structure": "a guess, made by putting other elements into a known structure and scaling its cell"}, "ground_state": {"method": "r²SCAN", "program": "dft", "energy_above_hull_meV_per_atom": 236, "magnetic_order": "none"}, "notes_on_the_results": {"notes": ["Without the coupling, neither edge is a threefold level that lies clear of the other bands, so no split-off energy is given.", "Spins at the valence edge: the band's two branches lie 23 meV apart. The edge is a valley away from the k-points at which time reversal makes them meet, so it has no linear coefficient. Of such points the band comes nearest to the edge at L, 125 meV lower, near which its branches part by 2αk, with α of 0.17 eV Å along [2 1 2] and next to nothing across it.", "Spins at the conduction edge: the band's two branches lie 23 meV apart. The edge is a valley away from the k-points at which time reversal makes them meet, so it has no linear coefficient.", "The remaining notes are on the crystal's structure and ground state.", "The crystal lies 236 meV per atom above another structure of this formula, one built by analogy with a form of BaNi₂P₂, in space group I4/mmm.", "In r²SCAN, a gap as narrow as this crystal's is often half the real one, or less."]}, "run_times": {"this_property": ["r²SCAN+SOC single point with band energies (15 atoms, 4×4×4 k-mesh, with a search for the band edges over many further k-points): 64 s on 16 vCPUs (Intel Xeon)."]}}